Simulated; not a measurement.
{"formula": "Ba4Ru3O10", "space_group": "Cmce", "property": "the elastic constants, and the bulk, shear and Young's moduli", "method": {"name": "small strains, starting from the crystal as relaxed in LAK", "program": "VASP 6.6.1", "run_in": "LAK", "as_run": ["VASP strained the relaxed crystal, in LAK."], "in_general": "The cell is strained slightly along each independent direction, its atoms are relaxed, and the elastic constants are read from the stresses, in the ground state's own method and magnetic order. The moduli are Hill's means for a dense polycrystal at 0 K. They say how a perfect crystal gives at first, and nothing of when it yields or breaks. Our DFT code, VASP or ABINIT gives the forces and stresses, and our own scripts fit the constants to them. Outside our DFT code they also relax the atoms, and they correct VASP's stress for its cutoff."}, "notes": ["VASP strained the relaxed crystal, in LAK."], "structure": {"cell": {"a": 5.89, "b": 13.347, "c": 13.34}, "sites": [["Ba", "8f", 0, 0.0329, 0.3605], ["Ba", "8f", 0, 0.2391, 0.1117], ["Ru", "4a", 0, 0, 0], ["Ru", "8f", 0, 0.1269, 0.8506], ["O", "8e", 0.25, 0.3779, 0.25], ["O", "8f", 0, 0.0327, 0.1521], ["O", "8f", 0, 0.2309, 0.3499], ["O", "16g", 0.2281, 0.1115, 0.9647]], "relaxed_in": "LAK", "starting_structure": "a calculated one from the Materials Project"}, "values": {"bulk_modulus_in_GPa": null, "shear_modulus_in_GPa": null, "Young's_modulus_in_GPa": null}, "notes_on_the_results": {"notes": ["Stiffness: no result. A strained cell's calculation didn't finish."]}, "run_times": {"this_calculation": ["The learned potential PET-OMat, finite-difference Hessian to precondition DFT's relaxation (68 atoms): 29 s on 4 vCPUs (Intel Xeon).", "VASP, LAK relaxation in a fixed cell for the elastic constants, unfinished (68 atoms, 128 k-points, spin-polarised): 5.0 h on 32 vCPUs (AMD EPYC).", "Together these used 160 vCPU-hours."]}}